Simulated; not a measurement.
{"formula": "BaCaO2", "space_group": "Pnma", "property": "large polarons", "method": {"name": "r²SCAN, by Fröhlich's model and Feynman's solution of it, from the band masses, the Born charges and the vibrations at Γ", "program": "dft", "known_error": "In our tests on six simple semiconductors and halides, the electrons' coupling lay within 20% of the value that follows from measurements in five (listed by Devreese, arXiv:cond-mat/0004497) and was half of it in CuCl (whose measured phonon we took from memory), and holes, edges of d or f bands and compounds of Pb, Bi or Po weren't tested."}, "notes": ["Masses are in electron masses, at the polar phonons' energy from each band edge, and α is the Fröhlich coupling. The model leaves out short-range forces, which can trap a carrier whatever its α.", "The remaining notes are on the crystal's structure and ground state.", "The gap in r²SCAN is typically 20 to 30% too narrow, by our tests."], "structure": {"cell": {"a": 6.256, "b": 3.713, "c": 12.127}, "sites": [["Ba", "4c", 0.0896, 0.25, 0.1421], ["Ca", "4c", 0.413, 0.25, 0.8926], ["O", "4c", 0.1561, 0.25, 0.752], ["O", "4c", 0.2158, 0.25, 0.4817]], "relaxed_in": "r²SCAN", "starting_structure": "a calculated one from the Materials Project"}, "values": {"electron_frohlich_coupling": 2.89, "electron_polaron_binding_meV": 160, "electron_polaron_mass_m_e": 1.4, "hole_frohlich_coupling": 4.43, "hole_polaron_binding_meV": 250, "hole_polaron_mass_m_e": null, "mean_longitudinal_polar_phonon_meV": 53}, "ground_state": {"method": "r²SCAN", "program": "dft", "energy_above_hull_meV_per_atom": 59, "magnetic_order": "none"}, "notes_on_the_results": {"notes": ["ε∞ is 3.79 and ε₀ is 17.2, and 1/ε∞ − 1/ε₀, as a mean over directions, is 0.206. The longitudinal polar modes that screen most lie between 29 and 63 meV.", "Electrons, at Γ: the conductivity mass is 0.75, and α uses ⟨√m⟩² = 0.75. Summed over the polar modes, α is 2.89, and with a mean phonon of 53 meV the length √(ħ/2mω) is 9.8 Å. The polaron is bound by 160 meV, and its mass is 1.4.", "Holes, at Γ: the conductivity mass is 1.6, and α uses ⟨√m⟩² = 1.7. Summed over the polar modes, α is 4.43, and with a mean phonon of 53 meV the length √(ħ/2mω) is 6.4 Å. The polaron is bound by 250 meV, and its mass is 6.5. With the band's anisotropy, the coupling adds to the polaron's mass, to first order, as α = 5.78 would in a round band. By direction and band, the masses run from about 0.61 to 7.0 or more, so one mass stands for them only roughly. The polaron's mass counts as no value, since at so strong a coupling it rises steeply with any error in α, and the carrier may trap itself.", "Each band within 0.12 eV of an edge is calculated out to 0.4 Å⁻¹ from it, and interpolated smoothly between the calculated directions. The conductivity mass is from the carriers' mean squared speed in those bands, by Boltzmann's weights. Their kT is set to two fifths of the phonons' energy, so that a parabolic band's current would be carried at that energy.", "For the coupling and the range of masses, a band is taken as a parabola in each direction, which understates α and the polaron's mass where it flattens further out. Where it doesn't reach the phonons' energy, the parabola is fitted where it comes nearest to that, and is rough. In the coupling, a split-off band counts by its Boltzmann factor at 300 K, or is left out if it's over 0.04 eV away and flat in some direction. A polaron's mass is the conductivity mass times the factor that Feynman's whole solution gives for the ellipsoid that best fits its band."]}, "run_times": {"this_property": ["r²SCAN DFPT Γ-point phonons, permittivity and Born charges with their ground state (16 atoms, 30 k-points, further k-points of its own for the field's response): 34 s on 16 vCPUs (AMD EPYC).", "r²SCAN single point with band energies (16 atoms, 30 k-points, bands at 56 k-points): 8 s on 16 vCPUs (AMD EPYC).", "Together these used 11 vCPU-minutes."]}}